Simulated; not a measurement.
{"material": "amorphous SiO₂/largely crystalline HfO₂ with an oxide layer of 75% B and 25% Zr", "family": "dipole layers between amorphous silica and largely crystalline hafnia", "design": {"dopant": "B", "codopant": "Zr", "share": 25}, "added_cations_1e14_per_cm2": {"B": 5.44, "Zr": 1.81}, "method": "Learned potentials made this structure. NEP89 quenched the two films, and PET-MAD relaxed them, and then, with every mass set to 25 u, melted the middle of the stack at 5000 K, held it at 3200 K for 4.5 ps, cooled it to 1400 K in 9 ps and then to 100 K, and relaxed it. r²SCAN at 500 eV (PAW, Γ point, dipole correction) then relaxed it for up to 12 steps, towards 0.12 eV/Å. Atoms tagged 0 stayed where the potentials put them, and those tagged 2 moved as one body. The undoped stacks' and crystalline oxides' values were calculated beforehand in the DFT code, with the same PAW files. A threshold shift is the vacuum step of a blank, which is the same stack with a layer of HfO₂, less this stack's.", "check_against_measurements": "This method missed its check: for six elements, differences between mean shifts were 0.32 V off, where 0.25 was allowed and predicting no change gives 0.44. That supports a large change's direction, and not its size. The other quantities are unchecked. No measured shift was compared for B. No measured shift was compared for Zr.", "limits": "There is no silicon channel, gate metal or fixed charge, and the layer was put at the interface by hand. The potentials have no explicit long-range electrostatics. PET-MAD's energies favour large dipoles more than r²SCAN's do, so it probably exaggerates differences between layers. The slab's free faces can set its gap. The melt's height is fixed by an assumed volume for each oxide, which the added thickness mostly repeats.", "note": "This is one small glass. Its step scatters from glass to glass by 0.6 to 1.2 V, depending on the layer, so only the mean of many is a prediction. A state's shares are as the DFT code divides it among the atoms, and another division would give other shares.", "zero_of_the_shifts": "The blank only adds HfO₂ to HfO₂, which should shift nothing, yet its vacuum step lies 0.26 ± 0.05 V from that of the stack with no layer, for an unknown cause. So the zero of these shifts is unsure by about that much, and those from the blank were mostly more negative than the measured ones. This layer's mean shift is negative from the blank and positive from the stack with no layer, so the calculation doesn't show which way it moves a threshold.", "threshold_shift_of_all_cells_V": {"mean": -0.006, "standard_error": 0.083, "cells": 126, "mean_from_the_stack_with_no_layer": 0.252}, "r2SCAN": {"vacuum_step_hafnia_less_silica_eV": -2.206, "slab_gap_eV": 3.914, "highest_filled_state_shares": {"O": 0.94, "Si": 0.0, "Hf": 0.04, "Zr": 0.01, "B": 0.0}, "lowest_empty_state_shares": {"O": 0.39, "Si": 0.0, "Hf": 0.61, "Zr": 0.0, "B": 0.0}, "threshold_shift_V": 1.199, "largest_force_left_eV_per_angstrom": 0.102, "dopants": {"B": {"effective_coordination_number": 2.98, "oxygen_bond_angstrom": 1.369, "share_of_its_oxygens_on_Si": 0.25, "share_of_its_oxygens_on_Hf": 0.5}, "Zr": {"effective_coordination_number": 5.11, "oxygen_bond_angstrom": 2.04, "share_of_its_oxygens_on_Si": 0.0, "share_of_its_oxygens_on_Hf": 0.8}}, "Si_O_Si_bridges": 46, "oxygens_on_one_Si": 4, "O_O_bonds": 0}, "structure_from_the_learned_potentials": {"cell_angstrom": [10.5, 10.5, 29.0], "elements": "O Si O Si O O O O O O Si O Si O O O O Si O Si O O O Si O O Si O O O O Si Si Si O O Si O Si O O O O O O O Si Si Si O Si O Si Si O Si O O O O Si O Si Si O O O O O O Si O O Hf O O Hf Hf Hf Hf O Hf O O Hf O Hf Hf Hf Hf O Hf O O O Hf O O Hf Hf O O O O O O O O O O O Hf Hf O O O O O Hf O Hf Hf O Hf Hf O O O Hf O O O O O O O Hf O O O O O O O O O O O O O O Zr B O B B Zr O B O O B O O B", "tags": "011100111010010010100100011001100000111000110001110100000111101111111011211212222112122221111221122112222122121211212221211211122221121111121211111111111111111111111", "positions_angstrom": [[3.092, 1.121, 7.66], [0.472, 8.628, 11.323], [5.304, 6.376, 9.73], [5.619, 7.872, 10.368], [2.183, 6.984, 5.869], [3.866, 6.94, 7.91], [1.81, 2.128, 9.748], [10.18, 8.167, 9.972], [3.039, 0.583, 11.49], [9.058, 6.115, 8.578], [2.99, 9.663, 10.631], [5.565, 9.463, 7.502], [1.804, 0.98, 8.626], [0.247, 5.717, 10.522], [3.583, 2.873, 5.846], [0.832, 9.074, 6.507], [9.58, 1.821, 10.114], [8.568, 6.41, 7.068], [2.112, 10.041, 9.315], [7.041, 9.083, 8.063], [3.903, 4.361, 8.143], [0.072, 7.567, 12.478], [1.005, 6.893, 8.18], [4.42, 4.039, 6.629], [9.868, 6.897, 6.178], [6.01, 7.475, 11.881], [6.982, 1.087, 11.751], [9.535, 0.22, 5.499], [8.294, 2.97, 8.129], [0.71, 1.971, 12.125], [4.376, 8.924, 10.302], [8.001, 0.454, 6.032], [0.483, 0.132, 6.234], [3.167, 1.306, 6.055], [6.786, 10.088, 5.294], [8.024, 4.979, 6.445], [3.014, 4.896, 11.802], [6.884, 5.097, 12.673], [8.252, 4.4, 12.247], [7.524, 7.674, 7.31], [7.779, 2.079, 5.853], [0.487, 0.898, 7.681], [6.856, 8.673, 9.619], [9.486, 5.306, 12.772], [7.997, 10.326, 7.561], [5.934, 3.531, 6.836], [3.774, 6.914, 6.265], [8.273, 2.7, 9.739], [2.16, 1.976, 11.34], [2.095, 8.513, 11.341], [7.532, 3.424, 6.777], [4.318, 5.474, 12.536], [3.947, 5.738, 9.016], [5.308, 9.598, 5.905], [4.627, 8.132, 5.553], [0.841, 7.464, 6.657], [4.285, 0.281, 5.487], [6.977, 1.828, 10.298], [6.004, 10.295, 12.101], [0.146, 10.163, 11.454], [9.94, 1.09, 11.533], [4.343, 5.45, 5.801], [10.365, 6.7, 9.315], [5.724, 6.21, 12.853], [8.266, 4.06, 10.651], [1.695, 5.394, 12.61], [3.012, 3.263, 11.81], [2.961, 5.45, 10.261], [8.493, 0.653, 12.111], [1.712, 0.873, 5.422], [0.281, 5.992, 12.131], [6.174, 1.814, 13.022], [3.645, 3.139, 21.699], [6.522, 8.582, 18.159], [2.59, 4.942, 19.94], [8.846, 8.385, 23.654], [1.524, 8.251, 18.116], [10.143, 3.134, 23.282], [2.231, 8.386, 22.181], [4.895, 3.134, 23.283], [6.366, 10.134, 21.892], [6.527, 1.45, 18.378], [8.738, 3.66, 15.25], [8.895, 6.633, 21.696], [9.044, 10.263, 19.608], [8.846, 1.387, 23.654], [10.142, 6.634, 23.282], [10.144, 10.133, 23.283], [7.48, 1.384, 22.178], [1.818, 4.948, 17.763], [10.238, 4.826, 20.238], [3.735, 3.129, 19.63], [5.125, 2.963, 17.614], [8.895, 10.133, 21.696], [3.597, 8.387, 23.657], [4.011, 0.131, 15.949], [6.378, 7.894, 16.326], [3.596, 4.891, 23.658], [2.23, 4.887, 22.182], [4.118, 6.626, 19.627], [8.093, 8.353, 19.776], [0.787, 4.884, 23.704], [3.596, 1.388, 23.656], [8.846, 4.886, 23.654], [1.118, 6.636, 21.893], [0.379, 6.728, 18.567], [8.896, 3.135, 21.695], [6.039, 8.384, 23.702], [10.188, 1.55, 19.526], [6.368, 3.134, 21.893], [7.7, 3.09, 18.055], [4.894, 10.134, 23.283], [1.198, 1.19, 18.256], [7.695, 4.882, 20.018], [6.038, 1.384, 23.704], [8.374, 5.974, 17.8], [1.117, 3.135, 21.894], [1.117, 10.136, 21.894], [7.481, 4.884, 22.178], [0.936, 8.466, 16.258], [2.23, 1.386, 22.182], [9.212, 6.377, 19.632], [2.47, 1.253, 20.084], [7.48, 8.385, 22.179], [3.849, 10.189, 19.585], [3.644, 2.049, 16.003], [7.704, 1.395, 20.065], [3.645, 10.136, 21.698], [4.894, 6.634, 23.282], [6.366, 6.634, 21.891], [3.646, 6.637, 21.698], [5.024, 1.424, 19.722], [5.019, 4.685, 19.588], [0.788, 8.385, 23.706], [7.784, 10.322, 18.031], [5.13, 8.655, 19.685], [9.17, 3.313, 19.584], [5.906, 6.707, 18.627], [0.253, 9.711, 18.808], [0.788, 1.384, 23.706], [2.572, 9.674, 15.082], [6.038, 4.883, 23.704], [2.578, 8.441, 20.006], [2.691, 10.227, 17.854], [9.467, 1.51, 14.527], [0.838, 5.482, 16.108], [3.472, 4.384, 16.689], [2.24, 2.93, 18.274], [5.284, 10.312, 17.613], [0.287, 10.136, 14.701], [6.311, 5.486, 16.192], [6.474, 4.84, 18.087], [6.136, 6.718, 15.627], [10.36, 3.868, 17.888], [1.262, 9.391, 15.332], [4.036, 3.163, 16.688], [9.532, 4.954, 16.46], [5.728, 6.832, 14.332], [10.371, 0.806, 15.262], [0.363, 1.202, 16.482], [5.159, 0.083, 14.396], [5.662, 0.533, 13.246], [2.989, 6.758, 17.976], [8.548, 3.0, 13.0], [8.919, 2.729, 14.296]]}, "structure_after_r2SCAN": {"cell_angstrom": [10.5, 10.5, 29.0], "elements": "O Si O Si O O O O O O Si O Si O O O O Si O Si O O O Si O O Si O O O O Si Si Si O O Si O Si O O O O O O O Si Si Si O Si O Si Si O Si O O O O Si O Si Si O O O O O O Si O O Hf O O Hf Hf Hf Hf O Hf O O Hf O Hf Hf Hf Hf O Hf O O O Hf O O Hf Hf O O O O O O O O O O O Hf Hf O O O O O Hf O Hf Hf O Hf Hf O O O Hf O O O O O O O Hf O O O O O O O O O O O O O O Zr B O B B Zr O B O O B O O B", "tags": "011100111010010010100100011001100000111000110001110100000111101111111011211212222112122221111221122112222122121211212221211211122221121111121211111111111111111111111", "positions_angstrom": [[3.092, 1.121, 7.66], [0.447, 8.627, 11.316], [5.302, 6.375, 9.733], [5.601, 7.879, 10.359], [2.183, 6.984, 5.869], [3.866, 6.94, 7.91], [1.779, 2.12, 9.756], [10.166, 8.161, 9.965], [3.003, 0.579, 11.5], [9.058, 6.115, 8.578], [2.97, 9.663, 10.63], [5.565, 9.463, 7.502], [1.804, 0.98, 8.626], [0.25, 5.719, 10.521], [3.583, 2.873, 5.846], [0.832, 9.074, 6.507], [9.534, 1.849, 10.135], [8.568, 6.41, 7.068], [2.105, 10.041, 9.311], [7.041, 9.083, 8.063], [3.903, 4.361, 8.143], [0.049, 7.567, 12.475], [1.005, 6.893, 8.18], [4.42, 4.039, 6.629], [9.868, 6.897, 6.178], [5.967, 7.499, 11.882], [6.944, 1.116, 11.807], [9.535, 0.22, 5.499], [8.294, 2.97, 8.129], [0.666, 1.949, 12.14], [4.357, 8.926, 10.292], [8.001, 0.454, 6.032], [0.483, 0.132, 6.234], [3.167, 1.306, 6.055], [6.786, 10.088, 5.294], [8.024, 4.979, 6.445], [2.992, 4.889, 11.792], [6.889, 5.165, 12.693], [8.224, 4.442, 12.205], [7.524, 7.674, 7.31], [7.779, 2.079, 5.853], [0.487, 0.898, 7.681], [6.845, 8.676, 9.622], [9.487, 5.284, 12.755], [7.997, 10.326, 7.561], [5.934, 3.531, 6.836], [3.774, 6.914, 6.265], [8.232, 2.728, 9.746], [2.114, 1.966, 11.35], [2.068, 8.519, 11.339], [7.532, 3.424, 6.777], [4.311, 5.443, 12.517], [3.947, 5.738, 9.016], [5.308, 9.598, 5.905], [4.627, 8.132, 5.553], [0.841, 7.464, 6.657], [4.285, 0.281, 5.487], [6.936, 1.88, 10.359], [5.907, 10.36, 12.152], [0.104, 10.157, 11.442], [9.892, 1.08, 11.528], [4.343, 5.45, 5.801], [10.365, 6.697, 9.309], [5.681, 6.231, 12.844], [8.216, 4.123, 10.609], [1.692, 5.412, 12.616], [2.968, 3.258, 11.813], [2.953, 5.452, 10.257], [8.447, 0.617, 12.105], [1.712, 0.873, 5.422], [0.275, 5.995, 12.126], [6.185, 1.848, 13.115], [3.241, 3.17, 21.733], [6.116, 8.625, 18.207], [2.183, 4.963, 19.984], [8.441, 8.416, 23.688], [1.146, 8.29, 18.134], [9.738, 3.165, 23.316], [1.827, 8.418, 22.215], [4.49, 3.166, 23.317], [5.962, 10.166, 21.925], [6.137, 1.487, 18.427], [8.387, 3.652, 15.18], [8.49, 6.665, 21.73], [8.658, 10.301, 19.636], [8.441, 1.418, 23.687], [9.738, 6.665, 23.315], [9.739, 10.165, 23.316], [7.075, 1.416, 22.212], [1.428, 4.969, 17.783], [9.831, 4.872, 20.246], [3.34, 3.168, 19.664], [4.744, 3.0, 17.675], [8.49, 10.165, 21.73], [3.192, 8.419, 23.691], [3.739, 0.168, 15.916], [5.91, 7.945, 16.383], [3.192, 4.922, 23.692], [1.826, 4.919, 22.216], [3.719, 6.666, 19.67], [7.694, 8.38, 19.81], [0.382, 4.916, 23.738], [3.192, 1.419, 23.69], [8.442, 4.917, 23.688], [0.713, 6.668, 21.927], [-0.038, 6.799, 18.587], [8.492, 3.166, 21.729], [5.635, 8.415, 23.736], [9.783, 1.572, 19.541], [5.963, 3.165, 21.927], [7.312, 3.121, 18.089], [4.489, 10.165, 23.317], [0.811, 1.218, 18.273], [7.291, 4.912, 20.052], [5.634, 1.416, 23.738], [7.996, 5.93, 17.825], [0.712, 3.166, 21.928], [0.713, 10.168, 21.928], [7.076, 4.916, 22.212], [0.748, 8.45, 16.232], [1.825, 1.417, 22.216], [8.799, 6.421, 19.646], [2.061, 1.278, 20.118], [7.075, 8.416, 22.213], [3.443, 10.235, 19.614], [3.335, 2.076, 16.015], [7.303, 1.428, 20.106], [3.241, 10.167, 21.732], [4.489, 6.665, 23.316], [5.962, 6.665, 21.925], [3.241, 6.669, 21.732], [4.627, 1.462, 19.776], [4.611, 4.723, 19.636], [0.384, 8.416, 23.74], [7.392, 10.361, 18.077], [4.723, 8.698, 19.72], [8.776, 3.348, 19.614], [5.526, 6.742, 18.698], [-0.149, 9.743, 18.805], [0.384, 1.415, 23.74], [2.294, 9.757, 15.034], [5.634, 4.915, 23.738], [2.174, 8.481, 20.037], [2.309, 10.264, 17.878], [9.153, 1.487, 14.541], [0.432, 5.484, 16.151], [3.091, 4.402, 16.746], [1.865, 2.943, 18.302], [4.894, 10.362, 17.66], [-0.028, 10.104, 14.723], [5.906, 5.538, 16.26], [6.067, 4.872, 18.135], [5.798, 6.762, 15.663], [9.983, 3.847, 17.916], [1.007, 9.4, 15.309], [3.676, 3.189, 16.726], [9.137, 4.901, 16.471], [5.61, 6.864, 14.32], [10.056, 0.779, 15.267], [0.035, 1.194, 16.484], [4.981, 0.194, 14.439], [5.585, 0.598, 13.303], [2.593, 6.774, 18.029], [8.48, 3.005, 12.914], [8.666, 2.715, 14.249]]}, "run_times": ["melt and quench of 2 cells with the learned potential PET-MAD, 64 runs (165 atoms): 2,003 to 8,393 s each on 4 vCPUs (AMD EPYC, Intel Xeon).", "r²SCAN relaxation, 128 runs (165 atoms): 113 to 844 s each on 16 vCPUs (AMD EPYC, Intel Xeon).", "HSE06 single point, 4 runs (165 atoms): 447 to 680 s each on 16 vCPUs (AMD EPYC, Intel Xeon)."]}